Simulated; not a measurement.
{"formula": "K3AgO2", "space_group": "Pnnm", "property": "refractive index and optical absorption", "method": {"name": "r²SCAN by independent particles, moved to HSE06's gap, without excitons, local fields, phonons or spin–orbit coupling", "program": "dft", "known_error": "In our tests on 54 crystals with direct gaps over 1.2 eV, it missed the refractive index measured below the gap by 3% on average, while Abbe numbers were about a quarter too high, and absorption near the edge was often only half the measured."}, "notes": ["The onsets share the error of HSE06's gap. In our tests on 80 compounds of Cu or Ag, HSE06 missed the measured gap by 0.35 eV on average, and was usually too narrow.", "The remaining notes are on the crystal's structure and ground state.", "r²SCAN puts Cu's and Ag's filled d levels too high, so such a compound's gap is typically 0.8 to 1.5 eV too narrow, and can close."], "structure": {"cell": {"a": 5.812, "b": 11.007, "c": 4.161}, "sites": [["K", "2a", 0, 0, 0], ["K", "4g", 0.3765, 0.2439, 0], ["Ag", "2c", 0, 0.5, 0], ["O", "4g", 0.2603, 0.6218, 0]], "relaxed_in": "r²SCAN", "starting_structure": "a calculated one from the Alexandria database"}, "values": {"refractive_index_at_long_wavelengths": 1.8, "electronic_permittivity": 3.26, "refractive_index_at_589_nm": 1.87, "refractive_index_at_589_nm_by_polarisation": {"along a": 1.89, "along b": 1.9, "along c": 1.83}, "birefringence_at_long_wavelengths": 0.056, "birefringence_at_589_nm": 0.064, "abbe_number": 15, "onset_of_direct_absorption_at_1_per_μm_eV": 3.6, "onset_above_band_gap_eV": 0.54, "onset_of_direct_absorption_at_10_per_μm_eV": 4.16, "direct_absorption_at_589_nm_per_μm": 0, "efficiency_of_an_ideal_solar_cell_0.5_μm_thick_by_direct_absorption_percent": 0.9}, "ground_state": {"method": "r²SCAN", "program": "dft", "energy_above_hull_meV_per_atom": 15, "magnetic_order": "none"}, "notes_on_the_results": {"notes": ["Every transition is moved up by 0.97 eV, which makes the least direct gap 3.14 eV, as in HSE06. The band gap in HSE06 is 3.06 eV, and without phonons nothing is absorbed between the two.", "The transition across r²SCAN's least direct gap, at Γ, is forbidden or nearly so: its Kane energy 2|p|²/m is under 0.01 eV. The first transition at that point whose mean Kane energy is 1 eV or more lies 0.99 eV higher.", "Direct absorption that is under 1 per μm, but can still matter in a thick piece, begins at the least direct gap of 3.14 eV.", "The polarisations' onsets lie close together: their spread, from where one reaches 1 per μm to where all do, is 0.07 eV.", "Up to 10 eV, the mean ε₂, smoothed by 0.1 eV, has peaks of 5.3 at 5.1 eV, 4.1 at 6.3 eV and 2.5 at 7.5 eV.", "Sunlight (AM1.5G) offers 1.5 mA/cm² above the band gap of 3.06 eV, of which a film 500 nm thick on a mirror, with no reflection at its front, absorbs 0.3 by direct transitions. With only the radiative loss of a perfect absorber with that gap, a film's efficiency would be 0.9%.", "The remaining notes are on the crystal's structure and ground state.", "The crystal lies 15 meV per atom above another structure of this formula, one from the Materials Project in space group P2_12_12_1."]}, "run_times": {"this_property": ["HSE06 single point with band energies (12 atoms, 32 k-points, bands at 6 k-points): 32 s on 16 vCPUs (Intel Xeon).", "r²SCAN single point with independent-particle optics (12 atoms, 60 k-points, 30-point k-mesh for the optics, 109 bands, k·p interpolation between the k-points): 57 s on 4 vCPUs (Intel Xeon).", "r²SCAN single point with independent-particle optics (12 atoms, 60 k-points, 1 k-point for the optics, 21 empty bands): 19 s on 4 vCPUs (Intel Xeon).", "Together these used 14 vCPU-minutes."]}}